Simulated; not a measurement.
{"formula": "Na2Sn2Ge2O7", "space_group": "P-3", "property": "band gap under pressure", "method": {"name": "r²SCAN, from cells of slightly less and more volume with the shape and atoms relaxed, at 0 K", "program": "dft", "known_error": "In our tests of r²SCAN on nine mostly stiff crystals without moments, the gap's dE/d ln V was on average 1.0 eV from the measured one and its dE/dP 7 meV per GPa, though a soft crystal's error per GPa can be many times that."}, "notes": ["The slopes leave out spin–orbit coupling, which can change them.", "The remaining notes are on the crystal's structure and ground state.", "The gap in r²SCAN is typically 20 to 30% too narrow, by our tests."], "values": {"gap_slope_with_pressure_meV_per_GPa": -74.4, "gap_slope_with_log_volume_eV": 3.79, "least_direct_gap_slope_with_log_volume_eV": 1.41, "hydrostatic_bulk_modulus_GPa": 50.9}, "structure": {"cell": {"a": 5.495, "c": 7.433}, "sites": [["Na", "2d", "1/3", "2/3", 0.4351], ["Sn", "2d", "1/3", "2/3", 0.8682], ["Ge", "2c", 0, 0, 0.2386], ["O", "1a", 0, 0, 0], ["O", "6g", 0.0771, 0.3358, 0.693]], "relaxed_in": "r²SCAN", "starting_structure": "a calculated one, made by putting other elements into a structure from the Materials Project or the Crystallography Open Database and relaxing it with the learned potential PET-OMat"}, "ground_state": {"method": "r²SCAN", "program": "dft", "energy_above_hull_meV_per_atom": 0, "band_gap_eV": 2.31, "band_gap_with_spin_orbit_eV": 2.3, "magnetic_order": "none"}, "notes_on_the_results": {"notes": ["With 2% less and more volume (steps of 0.02 in ln V), and the shape and atoms relaxed, the pressure changes by +1.07 and −0.97 GPa, which is a bulk modulus of 50.9 GPa. Each 1% of volume changes a by 0.27% and c by 0.47%.", "The r²SCAN gap changes by −77 meV when squeezed and by +75 meV when stretched, so dE/d ln V is 3.79 eV and dE/dP is −74.4 meV per GPa.", "The least direct gap changes by −30 meV when squeezed and by +27 meV when stretched, so its dE/d ln V is 1.41 eV and its dE/dP is −27.7 meV per GPa."]}, "run_times": {"this_property": ["r²SCAN relaxation in a fixed cell, 5 runs (13 atoms, 192 k-points): from 9 s (1 step) to 28 s (5 steps) on 16 vCPUs (Intel Xeon), summing to 68 s.", "r²SCAN single point with band energies, 3 runs (13 atoms, 48 k-points, bands at 41 k-points): 14 s each on 4 vCPUs (Intel Xeon), summing to 42 s.", "Together these used 21 vCPU-minutes."]}}